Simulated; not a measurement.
{"formula": "Fe2As", "space_group": "P4/nmm", "property": "the elastic constants, and the bulk, shear and Young's moduli", "method": {"name": "small strains, starting from the crystal as relaxed in optB86b-vdW", "program": "VASP 6.6.1", "run_in": "optB86b-vdW", "as_run": ["VASP strained the relaxed crystal, in optB86b-vdW."], "by_quantity": ["bulk modulus: optB86b-vdW, Hill's mean"], "in_general": "The cell is strained slightly along each independent direction, its atoms are relaxed, and the elastic constants are read from the stresses, in the ground state's own method and magnetic order. The moduli are Hill's means for a dense polycrystal at 0 K. They say how a perfect crystal gives at first, and nothing of when it yields or breaks. Our DFT code, VASP or ABINIT gives the forces and stresses, and our own scripts fit the constants to them. Outside our DFT code they also relax the atoms, and they correct VASP's stress for its cutoff."}, "notes": ["VASP strained the relaxed crystal, in optB86b-vdW."], "values": {"bulk_modulus_in_GPa": 156, "shear_modulus_in_GPa": 40, "Young's_modulus_in_GPa": 110}, "structure": {"origin_choice": 2, "cell": {"a": 3.591, "c": 5.815}, "sites": [["Fe", "2a", 0.75, 0.25, 0], ["Fe", "2c", 0.25, 0.25, 0.327], ["As", "2c", 0.25, 0.25, 0.7329]], "relaxed_in": "optB86b-vdW", "starting_structure": "a measured one from the Crystallography Open Database"}, "notes_on_the_results": {"notes": ["Elastic constants in GPa (atoms relaxed under strains of about 2%, x along a and y in the plane of a and b): C₁₁ = 204, C₁₂ = 96.8, C₁₃ = 137, C₃₃ = 306, C₄₄ = 23.1, C₆₆ = 57.2.", "A polycrystal, by Hill's mean: bulk modulus 156 GPa, shear modulus 39.7 GPa, Young's modulus 110 GPa, Poisson's ratio 0.38."]}, "run_times": {"this_calculation": ["The learned potential PET-OMat, finite-difference Hessian to precondition DFT's relaxation, 5 runs (12 atoms): 10 to 11 s each on 4 vCPUs (Intel Xeon), summing to 54 s.", "VASP, optB86b-vdW relaxation in a fixed cell for the elastic constants, 5 runs (12 atoms, 1,280 k-points, spin-polarised): from 23 min (2 steps) to 4.1 h (4 steps) on 16 vCPUs (AMD EPYC), summing to 11 h.", "Together these used 173 vCPU-hours."]}}